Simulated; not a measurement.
{"formula": "YbCrTeO6", "space_group": "P-31c", "property": "effective masses", "method": {"name": "r²SCAN+U without spin–orbit coupling or phonons, as the bare bands' conductivity masses, averaged over each edge's carriers at 300 K", "program": "The DFT code and BoltzTraP2 26.3.1"}, "notes": ["A carrier's mass is the harmonic mean over directions.", "The distance to the next band is the least at one k-point, among the states within 0.1 eV of the edge.", "The masses are averaged over magnetic domains.", "Spin–orbit coupling on its heavy atoms can change the masses markedly.", "The moments are held in their order, which a real crystal may have lost at 300 K. Another order, even of nearly the same energy, can halve or double a heavy mass.", "Values are capped at 50 mₑ. A heavier mass is only rough, and the interpolation's noise can make it far too light.", "These masses can depend strongly on the U, and with the same U two codes differed by a quarter in one of our tests. Real carriers in such a crystal may hop as small polarons, which are left out.", "The remaining notes are on the crystal's structure and ground state.", "r²SCAN binds trivalent Yb too weakly, by about 0.6 eV for each Yb atom beyond its usual error, and divalent YbCl₂ by 0.4, in our tests against measurement. It also puts Yb's filled 4f levels too high, which narrows the gap of a compound of divalent Yb or closes it.", "Beside the open 4f shell of trivalent Ce, Eu or Yb, the gap in r²SCAN+U usually opens at the 4f levels, and was 4 to 8 times too narrow in our tests on five oxides.", "r²SCAN+U can choose the wrong magnetic order, or give one to a crystal that really has none."], "caution": "Some of these results are doubtful; see the notes after them.", "values": {"electron_mass_mₑ": 39, "electron_masses_by_direction_mₑ": {"in the ab plane": "over 50", "along c": 20}, "electron_density_of_states_mass_mₑ": 25, "effective_density_of_conduction_states_at_300_K_per_cm3": 3.2e+21, "distance_to_the_next_conduction_band_of_its_spin_eV": 0.0, "hole_mass_mₑ": 5.8, "hole_masses_by_direction_mₑ": {"in the ab plane": 4.2, "along c": 26}, "hole_density_of_states_mass_mₑ": 7.4, "effective_density_of_valence_states_at_300_K_per_cm3": 5.1e+20, "distance_to_the_next_valence_band_of_its_spin_eV": 0.0}, "structure": {"cell": {"a": 5.104, "c": 9.589}, "sites": [["Yb", "2b", 0, 0, 0], ["Cr", "2c", "1/3", "2/3", 0.25], ["Te", "2d", "2/3", "1/3", 0.25], ["O", "12i", -0.0079, 0.3554, 0.139]], "relaxed_in": "r²SCAN+U (U = 1 eV on Cr)", "starting_structure": "a calculated one from the Open Quantum Materials Database"}, "ground_state": {"method": "r²SCAN+U", "program": "dft", "energy_above_hull_meV_per_atom": 0, "magnetic_order": "antiferromagnetic", "kind_of_order_is_decided_in_this_method": false}, "notes_on_the_results": {"notes": ["Electrons: 77 mₑ in the ab plane and 19.7 along c, with a harmonic mean of 39.1. Their density-of-states mass, with all bands and valleys, is 25.4 mₑ. At the edge's own wavevector, the next band of its spin lies 0.12 eV higher. Among the states within 0.1 eV of the edge, that vertical distance falls to zero.", "The gap of these bands, 0.35 eV, is well under HSE06's, 3.60, but HSE06 can overstate the gaps of such compounds, so either may be the nearer.", "The real crystal may be a metal, without these band edges.", "The magnetic cell is twice as large as the crystal's primitive cell. That folds the bands, so the next band can be the same one, brought from another wavevector.", "The remaining notes are on the crystal's structure and ground state.", "The magnetic order is undecided, since the states that were compared may fill their orbitals differently.", "The ground state's band edges weren't searched for again with spin–orbit coupling, so its gap with that may be too wide."], "on_the_method": {"known_error": "We have no test on magnets or on bands as narrow as its electrons' and holes', whose masses depend strongly on the functional and the U, and whose real carriers often hop as small polarons."}}, "run_times": {"this_property": ["r²SCAN+U single point with band energies, with its SCF unconverged, 14 runs (36 atoms, 90 k-points, spin-polarised): from 5.6 min (bands at 160 k-points) to 17 min (bands at 29 k-points) on 16 vCPUs (AMD EPYC), summing to 2.3 h.", "r²SCAN+U single point with band energies, 7 runs (36 atoms, 90 k-points, spin-polarised): from 10 min (bands at 160 k-points) to 15 min (bands at 46 k-points) on 32 vCPUs (AMD EPYC), summing to 78 min.", "BoltzTraP2, band interpolation and Boltzmann transport (36 atoms, 16 bands, 266 irreducible k-points): 6 s on 4 vCPUs (Intel Xeon).", "Together these used 78 vCPU-hours."]}}